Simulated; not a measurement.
{"material": "Ta(110) on TiO₂-ended BaTiO₃(001) (cubic perovskite structure)", "family": "metal films on oxides and halides", "design": {"metal": "Ta(110)", "substrate": "BaTiO3(001):TiO2"}, "interface": "Ta(110) on TiO₂-ended BaTiO₃(001) (cubic perovskite structure)", "metal_structure": "bcc", "model": "A clean film on a clean face, at 0 K. It is strained to a common cell with at least six of its atoms to a layer, and never to a smaller one or a multiple of that, even where the two lattices match, so it usually meets the face at many different sites. The work of adhesion is the work to part them, or twice the metal's surface energy if that is less. The contact angle follows from it by the Young–Dupré equation.", "method": "r²SCAN+rVV10 with PAW at 450 eV, in the DFT code. The learned potential PET-MAD searched for the face's reconstruction and the film's placing, and DFT relaxed the lowest that it found, with the ceramic's lower half held and the film's outer layers rigid. There is no dipole correction. Each material's crystal and surface energy, and an insulator's band edges, were calculated once beforehand, and aren't among this design's timed runs.", "check_against_measurements": {"summary": "The work of adhesion was compared with published wetting, mostly read at second hand (Harding 1970, Ogino 1973, Li 1992, Gladkikh 2015, and others). Nearly all is of liquid drops, whose works were divided by 0.78, the median ratio of the liquids' measured tensions to the calculated surface energies. On 46 pairs, changes were 0.73 J/m² off, against 0.84 for predicting none, but changes of substrate alone were no better than predicting none, and Fe, Co and Ni on silica came out about 1 J/m² too low. So the least change is supported only for a change of metal. A single contact angle, fitted to all pairs, does better, at 0.60. Pairs that reacted in the laboratory were left out, though some are allowed here, such as Ti on MgO. The angle was not scored, and the height and the barrier are unchecked. Three pairs that were found later, on Y₂O₃ and BaTiO₃, were missed by 0.4 to 0.6 J/m², and leave those figures nearly as they are. Only 16 of the listed crystals were compared, so the rest are unchecked, as are films of Sb, Bi and compounds.", "properties": {"work of adhesion": {"bar": "missed, with an error in a change of 0.73 J/m² where at most 0.45 was allowed, and 73% of signs right where 80% were needed", "least_change_taken_as_resolved": "0.8 J/m²"}}, "failed": {"a work of adhesion's change between two substrates": "an error in a change of 0.68 J/m², against a bar of 0.45 and 0.60 for predicting no change"}}, "warnings": ["A barrier below about 1 eV may be no barrier at all, since r²SCAN's Fermi level stops near its own conduction edge, which lies up to 0.8 eV below HSE06's.", "There is no Hubbard U, and no spin unless the metal is a magnet, so electrons that pass to the oxide's cations are poorly described."], "work_of_adhesion_J_per_m2": 3.36, "work_to_part_J_per_m2": 3.36, "work_to_part_before_sides_relax_J_per_m2": 4.21, "work_to_part_by_PET_MAD_J_per_m2": 3.04, "given_back_as_sides_relax_J_per_m2": {"film": 0.15, "ceramic": 0.7}, "contact_angle_degrees": 80, "metal_surface_energy_J_per_m2": 2.86, "ceramic_surface_energy_mean_of_both_faces_J_per_m2": 1.28, "first_layer_above_highest_ceramic_atom_angstrom": 1.72, "first_layer_to_nearest_ceramic_atom": {"Ta–Ba": {"least_angstrom": 4.45, "mean_angstrom": 4.52, "film_atoms": 6, "film_atoms_near_the_least": 6, "near_means_within_angstrom": 0.35}, "Ta–O": {"least_angstrom": 2.07, "mean_angstrom": 2.15, "film_atoms": 6, "film_atoms_near_the_least": 6, "near_means_within_angstrom": 0.35}, "Ta–Ti": {"least_angstrom": 2.72, "mean_angstrom": 2.79, "film_atoms": 6, "film_atoms_near_the_least": 6, "near_means_within_angstrom": 0.35}}, "in_the_top_angstrom_of_a_cell_of_the_bare_face": "2 O and 1 Ti", "area_angstrom2": 47.6, "film_principal_strains": [0.0466, -0.0133], "angle_as_laid_between_film_shortest_in_plane_bond_and_face_shortest_repeat_degrees": 26.6, "k_mesh": [5, 3, 1], "electron_barrier_with_HSE06_edges_eV": 0.06, "ceramic_HSE06_gap_on_its_mesh_eV": 3.25, "barrier_range_over_the_middle_atoms_eV": 0.52, "barrier_definition": "The bulk's HSE06 conduction edge, lined up on the electrostatic potential at the slab's middle atoms, less the slab's r²SCAN+rVV10 Fermi level. The range is the span of those atoms' line-ups. That span is between single sites of a thin, relaxed slab, and isn't the mean's error. In 173 test designs the innermost atoms alone moved the mean by at most about 0.25 eV.", "bulk_HSE06_and_r2SCAN_edges_seconds_on_16_CPUs": 14, "structure_relaxed_by_PET_MAD": {"cell_angstrom": [[3.982, 3.982, 0.0], [-7.965, 3.982, 0.0], [0.0, 0.0, 30.146]], "elements": ["Ba", "Ba", "Ba", "O", "O", "O", "Ti", "Ti", "Ti", "O", "O", "O", "O", "O", "O", "Ba", "Ba", "Ba", "O", "O", "O", "Ti", "Ti", "Ti", "O", "O", "O", "O", "O", "O", "Ba", "Ba", "Ba", "O", "O", "O", "Ti", "Ti", "Ti", "O", "O", "O", "O", "O", "O", "Ta", "Ta", "Ta", "Ta", "Ta", "Ta", "Ta", "Ta", "Ta", "Ta", "Ta", "Ta", "Ta", "Ta", "Ta", "Ta", "Ta", "Ta", "Ta", "Ta", "Ta", "Ta", "Ta", "Ta"], "positions_angstrom": [[-3.976, 3.989, 5.522], [0.006, 0.007, 5.522], [0.006, 3.989, 5.522], [-1.995, 5.97, 5.5], [1.987, 1.987, 5.5], [-1.995, 1.987, 5.5], [-1.978, 5.988, 7.386], [2.004, 2.006, 7.386], [-1.978, 2.006, 7.386], [-3.99, 5.969, 7.413], [-0.008, 1.987, 7.413], [-0.008, 5.969, 7.413], [-1.995, 3.974, 7.413], [-5.978, 3.974, 7.413], [1.987, 3.974, 7.413], [-3.982, 3.982, 9.457], [0.0, 0.0, 9.457], [-0.0, 3.982, 9.457], [-1.991, 5.974, 9.457], [1.991, 1.991, 9.457], [-1.991, 1.991, 9.457], [-2.033, 5.937, 11.425], [1.941, 1.958, 11.381], [-2.019, 1.958, 11.379], [-3.957, 5.988, 11.477], [0.03, 2.008, 11.462], [-3.936, 2.004, 11.479], [-1.968, 4.004, 11.48], [-5.962, 4.022, 11.48], [2.011, 4.011, 11.46], [-3.985, 3.979, 13.413], [-4.004, 7.928, 13.43], [0.018, 4.017, 13.432], [-1.979, 5.986, 13.451], [1.951, 2.038, 13.489], [-1.929, 1.966, 13.491], [-1.986, 5.979, 15.475], [-5.986, 5.849, 15.409], [-1.972, 2.115, 15.41], [-4.047, 5.837, 15.58], [0.008, 2.007, 15.825], [-3.911, 2.143, 15.582], [-1.825, 4.031, 15.562], [-6.143, 3.948, 15.559], [1.997, 4.003, 15.911], [-4.142, 5.725, 17.64], [-1.746, 4.198, 17.68], [-6.969, 7.018, 17.646], [-2.229, 7.765, 17.68], [0.161, 6.244, 17.642], [-4.959, 8.936, 17.65], [-4.622, 7.35, 19.965], [-1.984, 5.982, 19.982], [0.658, 4.618, 19.964], [-6.61, 5.364, 19.985], [-3.976, 3.991, 19.98], [-1.336, 2.622, 19.988], [-4.303, 5.652, 22.315], [-1.648, 4.325, 22.315], [-6.958, 6.98, 22.315], [-2.312, 7.644, 22.315], [0.343, 6.316, 22.315], [-4.967, 8.971, 22.315], [-4.635, 7.312, 24.646], [-1.98, 5.984, 24.646], [0.675, 4.657, 24.646], [-6.626, 5.32, 24.646], [-3.971, 3.993, 24.646], [-1.316, 2.666, 24.646]]}, "structure_relaxed_by_DFT": {"cell_angstrom": [[3.982, 3.982, 0.0], [-7.965, 3.982, 0.0], [0.0, 0.0, 30.146]], "elements": ["Ba", "Ba", "Ba", "O", "O", "O", "Ti", "Ti", "Ti", "O", "O", "O", "O", "O", "O", "Ba", "Ba", "Ba", "O", "O", "O", "Ti", "Ti", "Ti", "O", "O", "O", "O", "O", "O", "Ba", "Ba", "Ba", "O", "O", "O", "Ti", "Ti", "Ti", "O", "O", "O", "O", "O", "O", "Ta", "Ta", "Ta", "Ta", "Ta", "Ta", "Ta", "Ta", "Ta", "Ta", "Ta", "Ta", "Ta", "Ta", "Ta", "Ta", "Ta", "Ta", "Ta", "Ta", "Ta", "Ta", "Ta", "Ta"], "positions_angstrom": [[-3.976, 3.989, 5.522], [0.006, 0.007, 5.522], [0.006, 3.989, 5.522], [-1.995, 5.97, 5.5], [1.987, 1.987, 5.5], [-1.995, 1.987, 5.5], [-1.978, 5.988, 7.386], [2.004, 2.006, 7.386], [-1.978, 2.006, 7.386], [-3.99, 5.969, 7.413], [-0.008, 1.987, 7.413], [-0.008, 5.969, 7.413], [-1.995, 3.974, 7.413], [-5.978, 3.974, 7.413], [1.987, 3.974, 7.413], [-3.982, 3.982, 9.457], [0.0, 0.0, 9.457], [0.0, 3.982, 9.457], [-1.991, 5.974, 9.457], [1.991, 1.991, 9.457], [-1.991, 1.991, 9.457], [-1.992, 5.972, 11.439], [1.98, 1.988, 11.376], [-1.98, 1.991, 11.375], [-3.997, 5.977, 11.472], [0.001, 1.994, 11.452], [-3.964, 1.992, 11.473], [-1.984, 3.973, 11.469], [-5.978, 3.998, 11.47], [1.992, 3.985, 11.45], [-3.981, 3.984, 13.411], [-3.994, 7.919, 13.415], [0.014, 4.03, 13.415], [-1.99, 5.975, 13.424], [1.929, 2.033, 13.484], [-1.924, 1.954, 13.485], [-1.989, 5.976, 15.468], [-5.994, 5.889, 15.389], [-1.967, 2.079, 15.388], [-4.064, 5.843, 15.535], [0.004, 1.998, 15.897], [-3.895, 2.128, 15.536], [-1.836, 4.018, 15.519], [-6.123, 3.953, 15.516], [1.997, 3.988, 15.821], [-4.166, 5.739, 17.601], [-1.753, 4.237, 17.622], [-6.994, 7.027, 17.643], [-2.222, 7.72, 17.621], [0.188, 6.219, 17.602], [-4.938, 8.914, 17.643], [-4.638, 7.327, 19.924], [-1.985, 5.98, 19.93], [0.669, 4.632, 19.922], [-6.62, 5.327, 19.924], [-3.976, 3.989, 19.944], [-1.331, 2.65, 19.924], [-4.307, 5.648, 22.202], [-1.652, 4.321, 22.202], [-6.962, 6.976, 22.202], [-2.316, 7.64, 22.202], [0.339, 6.312, 22.202], [-4.971, 8.967, 22.202], [-4.639, 7.308, 24.532], [-1.984, 5.98, 24.532], [0.671, 4.653, 24.532], [-6.63, 5.316, 24.532], [-3.976, 3.989, 24.532], [-1.32, 2.662, 24.532]]}, "notes_on_the_results": {"warnings": ["The ceramic's top, from which the height is taken, is at its highest O, and 0.45 Å above the bare face's. Of the atoms in its outer 1 Å, 2 of 6 O have risen by 0.38 to 0.46 Å and 1 of 3 Ti has risen by 0.15 Å. The rest have kept their heights within 0.1 Å.", "The ceramic itself would cleave for less than the work of adhesion, at 2.55 J/m²."]}, "run_times": ["search of a film's placings with PET-MAD (69 atoms): 74 s on 16 vCPUs (AMD EPYC).", "r²SCAN+rVV10 relaxation of a slab, 5 runs (24 to 69 atoms): 49 to 418 s each on 16 vCPUs (AMD EPYC).", "r²SCAN+rVV10 levels of a slab (69 atoms): 34 s on 16 vCPUs (AMD EPYC)."]}